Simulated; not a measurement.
{"formula": "Sr2Ir3ZnGe4", "space_group": "P-4m2", "property": "plasma frequency and Fermi velocity", "method": {"name": "r²SCAN", "program": "The DFT code and BoltzTraP2 26.3.1", "known_error": "In our tests on 28 metals, its plasma frequencies missed the measured ones by 13% in the median and were mostly too high, most of all in the magnets Fe and FeSn, at 1.7 and 2.6 times the measured."}, "notes": ["BoltzTraP2 interpolated the bands from 680 irreducible k-points. The sums over the Fermi surface are at 300 K, without spin–orbit coupling. The plasma frequency is Drude's, unscreened. All electrons are taken to have one mean free path λ, which isn't calculated. Correlations that make electrons heavier are left out."], "values": {"plasma_frequency_eV": 4.11, "rms_fermi_velocity_1e5_m_per_s": 4.58, "resistivity_times_mean_free_path_1e-16_ohm_m2": 14.1, "lowest_plasma_frequency_eV": 2.49, "highest_plasma_frequency_eV": 4.71, "resistivity_times_mean_free_path_along_best_axis_1e-16_ohm_m2": 10.8, "resistivity_times_mean_free_path_along_worst_axis_1e-16_ohm_m2": 36.2}, "structure": {"cell": {"a": 4.308, "c": 10.317}, "sites": [["Sr", "2g", 0, 0.5, 0.2538], ["Ir", "1a", 0, 0, 0], ["Ir", "2g", 0, 0.5, 0.6226], ["Zn", "1b", 0.5, 0.5, 0], ["Ge", "1c", 0.5, 0.5, 0.5], ["Ge", "1d", 0, 0, 0.5], ["Ge", "2g", 0, 0.5, 0.8655]], "relaxed_in": "r²SCAN", "starting_structure": "a calculated one from the Alexandria database"}, "ground_state": {"method": "r²SCAN", "program": "dft", "energy_above_hull_meV_per_atom": 106, "magnetic_order": "none"}, "notes_on_the_results": {"notes": ["The plasma frequency is 4.71 eV in the ab plane and 2.49 along c, with a root mean square of 4.11. On their own k-mesh, these sums have 0.59 states per eV and atom at the Fermi level.", "The resistivity times λ is 10.8 × 10⁻¹⁶ Ω m² in the ab plane and 36.2 along c, with a harmonic mean of 14.1."]}, "run_times": {"this_property": ["r²SCAN single point with band energies (10 atoms, 256 k-points, bands at 50 k-points): 34 s on 4 vCPUs (AMD EPYC).", "r²SCAN single point with band energies, 6 runs (10 atoms, 256 k-points): from 16 s (bands at 126 k-points) to 38 s (bands at 680 k-points) on 16 vCPUs, summing to 2.4 min.", "BoltzTraP2, band interpolation and Boltzmann transport, 4 runs (10 atoms, 8 bands): from 4 s (126 irreducible k-points) to 6 s (680 irreducible k-points) on 4 vCPUs (Intel Xeon), summing to 21 s.", "Together these used 42 vCPU-minutes."]}}